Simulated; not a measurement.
{"formula": "SrCa3Sn2", "space_group": "Pmc2_1", "property": "surface energy and band edges", "of": {"face": "(0 1 1)", "terminations": ["Ca, with Sn at 0.55 Å and Ca at 0.84 Å beneath it as cut", "Sr, with CaSn at 0.33 Å beneath it as cut"]}, "method": {"name": "r²SCAN on a slab, with HSE06 for the band edges that are marked so", "program": "dft", "known_error": "In our tests on ten faces, ionisation energies were on average 0.4 eV off in HSE06 and 0.8 in r²SCAN, and up to 1.1 and 1.7 too low (MgO), and seven faces' affinities 0.3 and 0.4 eV off on average, and up to 0.9 and 1.2; the surface energy is untested."}, "notes": ["The band edges given are the crystal's own.", "The surface stress is rough: in our test on one face of a metal, it went from 0.8 to 1.9 N/m with the mesh and the thickness.", "The slab's two sides differ, so its energy and stress are their means, and any pair of numbers is in the order of the terminations.", "The slab is bare and stoichiometric. A learned potential (PET-OMat) chose its cut and starting positions, from which r²SCAN relaxed it, with its middle held. A reconstruction may have been missed.", "The values leave out spin–orbit coupling."], "caution": "Some of these results are doubtful; see the notes after them.", "values": {"mean_surface_energy_J_per_m2": 0.8, "ionisation_energy_eV": [2.94, 2.63], "electron_affinity_eV": [2.43, 2.12], "ionisation_energy_hse06_eV": [2.97, 2.74], "electron_affinity_hse06_eV": [2.39, 2.15], "work_function_eV": [2.9, 2.6], "mean_tensile_surface_stress_averaged_over_directions_N_per_m": 0.1, "outer_atoms_move_out_from_slab_middle_A": [{"Ca": -0.15}, {"Sr": -0.13}]}, "structure": {"cell": {"a": 5.112, "b": 9.569, "c": 8.234}, "sites": [["Sr", "2a", 0, 0.0662, 0], ["Ca", "2a", 0, 0.3252, 0.3697], ["Ca", "2b", 0.5, 0.1828, 0.6722], ["Ca", "2b", 0.5, 0.4293, 0.0441], ["Sn", "2a", 0, 0.3606, 0.7614], ["Sn", "2b", 0.5, 0.144, 0.2793]], "relaxed_in": "r²SCAN", "starting_structure": "a calculated one from the Alexandria database", "slab": {"atoms": 36, "thickness_A": 18.7, "surface_cell": {"a": 5.11, "b": 12.62, "gamma": 90.0}}}, "ground_state": {"method": "r²SCAN", "program": "dft", "energy_above_hull_meV_per_atom": 6, "magnetic_order": "none"}, "notes_on_the_results": {"notes": ["The slab has no gap, because its faces have states of their own or charge passes between them. Moments or a larger reconstruction could open a gap and lower the energy.", "HSE06 was run on a mesh that is coarse for a slab with no gap, so its band edges are less sure.", "The cut breaks 9.3 Ca–Sn (3.16 to 3.52 Å) and 4.6 Sr–Sn (3.43 to 3.73 Å) bonds per nm², besides 10.8 Sr–Ca (3.77 to 3.90 Å), 7.7 Ca–Ca (3.76 to 3.86 Å) and 1.5 Sr–Sr (4.31 Å) contacts, for the two new faces together.", "Another cut of this face gives 0.73 J/m², as the mean of its two sides.", "The remaining notes are on the crystal's structure and ground state.", "At its size, the gap in r²SCAN is typically 20 to 40% too narrow, by our tests, and can be under half the real one."]}, "run_times": {"this_property": ["The learned potential PET-OMat, first guess at the structure, which DFT may not use (12 atoms): 12 s on 4 vCPUs (Intel Xeon).", "The learned potential PET-OMat, screening and relaxations of candidate slabs, 3 runs (at most 128 atoms): from 35 s (1 face) to 3.9 min (13 faces) on 16 vCPUs (Intel Xeon), summing to 5.7 min.", "r²SCAN relaxation in a fixed cell, 11 runs (cell with vacuum): from 40 s (24 atoms, 15 k-points, 5 steps) to 1.8 min (36 atoms, 24 k-points, 4 steps) on 16 vCPUs (Intel Xeon), summing to 12 min.", "r²SCAN single point, 20 runs: from 19 s (24 atoms, 45 k-points) to 6.3 min (72 atoms, 36 k-points, cell with vacuum) on 16 vCPUs (Intel Xeon), summing to 30 min.", "r²SCAN single point, 8 runs: from 36 s (12 atoms, 90 k-points) to 79 s (24 atoms, 8 k-points, cell with vacuum) on 4 vCPUs (Intel Xeon), summing to 7.4 min.", "r²SCAN single point with band energies, 5 runs (36 atoms, cell with vacuum): from 95 s (18 k-points, bands at 18 k-points) to 2.2 min (55 k-points, bands at 18 k-points) on 16 vCPUs (Intel Xeon), summing to 9.2 min.", "r²SCAN single point with band energies (12 atoms, 54 k-points, bands at 1 k-point): 26 s on 4 vCPUs (Intel Xeon).", "HSE06 single point with band energies (12 atoms, 54 k-points, bands at 3 k-points): 35 s on 32 vCPUs (Intel Xeon).", "HSE06 single point, 5 runs (24 atoms, 8 k-points, cell with vacuum): 1.7 to 4.2 min each on 16 vCPUs (Intel Xeon), summing to 14 min.", "Together these used 20 vCPU-hours.", "These runs were for 6 cuts of its faces together."]}}